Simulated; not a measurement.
{"formula": "SrCa2F7", "space_group": "C2/m", "property": "electric field gradients and quadrupole couplings", "method": {"name": "r²SCAN", "program": "dft", "known_error": "In our tests on 74 crystals, none a known magnet or with a U, 83 quadrupole couplings lay typically 10% from the measured ones, but small ones can be far off, and in four salts with nearly degenerate d orbitals Fe's Mössbauer splittings were mostly 1.6 to 3 times too large."}, "notes": ["The gradients are for atoms at rest. Vzz is the tensor's principal value of largest size. A coupling is the size of eQVzz/h, for the isotope's tabulated quadrupole moment Q (Stone, IAEA, INDC(NDS)-0833, 2021). A site's number counts its element's sites in the structure's order.", "The gradients are those of the magnetic state, whose order, uneven filling of the orbitals or slight distortion can give a site a gradient or an asymmetry that the structure's symmetry forbids. Where it makes a site's atoms differ, the largest is given. An NQR line leaves out the hyperfine field of that order, which would split it.", "The remaining notes are on the crystal's structure and ground state.", "Where the moments lie on non-metals, the gap in r²SCAN can be far narrower than a hybrid functional's.", "r²SCAN can choose the wrong magnetic order, or give one to a crystal that really has none."], "caution": "Some of these results are doubtful; see the notes after them.", "values": {"sites": {"Sr": {"Vzz_1e21_V_per_m2": -0.42, "asymmetry": 0.12, "isotope": "87Sr", "quadrupole_coupling_size_MHz": 3.11, "highest_NQR_line_MHz": 0.517}, "Ca": {"Vzz_1e21_V_per_m2": 1.08, "asymmetry": 0.09, "Vzz_axis": "at 55° to its shortest bond (to F)", "isotope": "43Ca", "quadrupole_coupling_size_MHz": 1.06, "highest_NQR_line_MHz": 0.228}, "F1": {"Vzz_1e21_V_per_m2": 27.0, "asymmetry": 0.18}, "F2": {"Vzz_1e21_V_per_m2": -0.79, "asymmetry": 0.86}, "F3": {"Vzz_1e21_V_per_m2": 10.0, "asymmetry": 0.12}, "F4": {"Vzz_1e21_V_per_m2": 0.67, "asymmetry": 0.02}}}, "structure": {"cell": {"a": 6.816, "b": 3.944, "c": 10.935, "beta": 93.51}, "sites": [["Sr", "2a", 0, 0, 0], ["Ca", "4i", 0.3635, 0, 0.2996], ["F", "2d", 0, 0.5, 0.5], ["F", "4i", 0.022, 0, 0.2304], ["F", "4i", 0.2908, 0, 0.6395], ["F", "4i", 0.3418, 0, 0.084]], "relaxed_in": "r²SCAN", "starting_structure": "a calculated one from the Alexandria database"}, "ground_state": {"method": "r²SCAN", "program": "dft", "energy_above_hull_meV_per_atom": 70, "magnetic_order": "antiferromagnetic", "kind_of_order_is_decided_in_this_method": false}, "notes_on_the_results": {"notes": ["Where the asymmetry is near 1, Vzz's sign and axis say little.", "The remaining notes are on the crystal's structure and ground state.", "The crystal's relaxation began in space group R-3m with 10 atoms in the primitive cell, and didn't keep that symmetry.", "The magnetic order is undecided, since the lowest states are too close to rank with confidence.", "The gap depends on the order: in r²SCAN and on the same k-points, another state, with a net moment of 1.0 μB per formula unit, has a gap that is 0.16 eV narrower.", "Against the structure on which the magnetic orders were first compared, the lowest one's relaxation strains the crystal by up to 8.3% and shifts atoms by up to 0.55 Å."]}, "run_times": {"this_property": ["r²SCAN single point with electric field gradients (20 atoms, 392 k-points, spin-polarised): 29 s on 16 vCPUs (AMD EPYC)."]}}